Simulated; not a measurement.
{"formula": "FrAm2F8", "space_group": "C2/m", "property": "band gap", "method": {"name": "HSE06, without phonons or spin–orbit coupling", "program": "our DFT code", "known_error": "We have no test on such magnets, and in our tests on four magnetic dioxides of actinides HSE06 missed the measured gap by 0.3 eV on average."}, "notes": ["The least direct gap is taken within one spin.", "With americium this gap may depend on the code: in our one test, of its diiodide, VASP's was 0.4 eV narrower than our DFT code's.", "HSE06 with spin–orbit coupling isn't set up here for magnets.", "Spin–orbit coupling, which is left out, splits a partly filled f shell, and may change this gap markedly.", "Coordinates of k are in the reciprocal axes of the conventional cell.", "The remaining notes are on the crystal's structure and ground state.", "Nearly all the compounds of Am and Fr from which the hull is built are copies of like elements' compounds, so a missing competing phase is likelier than usual.", "A partly filled 5f shell has several states in r²SCAN, and a calculation can end in one that is up to 0.1 eV per atom above the lowest, with another gap and another ranking of the magnetic orders. In our tests against measurement, r²SCAN bound trivalent americium too weakly, by about 0.8 eV for each Am atom, and tetravalent by 0.4. So it can make americium divalent where it really isn't.", "The ground state's moments on americium are the spins alone, without the orbital moments that spin–orbit coupling brings. In trivalent americium, the usual kind, the orbital moment cancels the spin, so americium may really have no moment.", "r²SCAN can give a metal moments that are too large, or that the real one lacks, and can choose the wrong order."], "caution": "The crystal's structure or ground state is in some doubt; see the notes after the results.", "values": {"band_gap_eV": 0.12, "gap_type": "indirect, but nearly direct", "valence_top_at": "zone-boundary point k = (0, 1, 0.5)", "conduction_bottom_at": "zone-boundary point k = (0, 1, 0)", "least_direct_gap_eV": 0.14, "least_direct_gap_at": "zone-boundary point k = (0, 1, 0)", "band_gap_with_spin_orbit_eV": null}, "structure": {"cell": {"a": 7.097, "b": 11.467, "c": 4.511, "beta": 95.03}, "sites": [["Fr", "2a", 0, 0, 0], ["Am", "4h", 0, 0.3294, 0.5], ["F", "4g", 0, 0.2853, 0], ["F", "4i", 0.4113, 0, 0.2542], ["F", "8j", 0.1899, 0.1528, 0.5547]], "relaxed_in": "r²SCAN", "starting_structure": "a guess, made by putting other elements into another crystal's structure, with its cell estimated from like compounds, by learned potentials and a fit to DFT's volumes"}, "ground_state": {"method": "r²SCAN", "program": "our DFT code", "energy_above_hull_meV_per_atom": 0, "band_gap_eV": 0.0, "band_gap_with_spin_orbit_eV": 0.0, "magnetic_order": "ferromagnetic", "kind_of_order_is_decided_in_this_method": false}, "notes_on_the_results": {"notes": ["Both edges belong to the majority spin.", "The remaining notes are on the crystal's structure and ground state.", "The magnetic order is undecided, since the lowest states are too close to rank with confidence.", "The ground state's Fermi level lies less than 0.1 eV above a gap of about 0.4 eV, with 1 electron between them for every 11 atoms, and less than 0.1 eV below a gap of about 0.5 eV, with 1 hole between them for every 11 atoms. r²SCAN puts the filled 5f levels of americium too high and the empty ones too low, which can close a gap, and then makes its magnetic order unreliable. Such salts are usually insulators, so the real crystal may well have a gap."]}, "run_times": {"this_property": ["Our DFT code, HSE06 single point with band energies, 3 runs (11 atoms, 90 k-points, spin-polarised): from 8.3 min to 15 min (both of those: bands at 10 k-points) on 32 vCPUs (Intel Xeon), summing to 36 min.", "Our DFT code, PBEsol+U single point, 2 runs (11 atoms, 16 k-points, spin-polarised): 16 to 20 s each on 4 vCPUs (Intel Xeon).", "Our DFT code, PBEsol+U search for the lowest filling of the orbitals (11 atoms, 16 k-points, spin-polarised, light settings): 55 s on 4 vCPUs (Intel Xeon).", "Together these used 19 vCPU-hours."]}}